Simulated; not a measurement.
{"formula": "C15H10N2S", "space_group": "P-1", "property": "orbital make-up of the electronic states", "method": {"name": "r²SCAN+rVV10, with Löwdin's projections of the states", "program": "our DFT code", "known_error": "In our tests on 61 crystals, our DFT code and VASP agreed within 0.05 eV on a centre and 1 point on a share nine times in ten, but another choice of orbitals often changes a share by 10 to 60% of itself, and typically moves a centre by 0.1 eV, or by 0.3 for an early metal's d and 0.7 for a metal's p."}, "notes": ["Our DFT code projects the states on free atoms' orbitals, made orthogonal by Löwdin's method, and our own script averages over energy, so counts and shares are approximate.", "A shell's centre is the mean energy of the middle 80% of its filled states, over all its element's atoms, and its marks are the means around their 10% and 90% points. Its count includes its share of the bonds, so a formally empty shell has one too.", "Energies are from the valence-band top, and states are counted down to −12 eV. A shell may have gaps between its marks, so its centre is a mean and needn't be a level. Weight in a distant band can pull a mark far out, and the centre too.", "The shares of the highest filled and the lowest empty state are means over any states that are degenerate with them. Those within 0.3 eV can differ, since a flatter band nearby can outweigh that state.", "The rest of the states lies in shells that aren't named, such as most elements' outer s, or in no orbital, as between the atoms.", "The remaining notes are on the crystal's structure and ground state.", "In a crystal of molecules, the gap in r²SCAN+rVV10 was typically 35 to 45% narrower than by G₀W₀ in our tests."], "caution": "Some of these results are doubtful; see the notes after them.", "structure": {"cell": {"a": 3.755, "b": 12.074, "c": 13.315, "alpha": 74, "beta": 83.77, "gamma": 84.54}, "sites": [["C", "2i", -0.0037, 0.3084, 0.2067], ["C", "2i", 0.008, 0.1534, 0.124], ["C", "2i", 0.0722, 0.192, 0.2104], ["C", "2i", 0.1272, 0.7727, 0.9652], ["C", "2i", 0.1353, 0.6172, 0.8826], ["C", "2i", 0.197, 0.6568, 0.9678], ["C", "2i", 0.2121, 0.0999, 0.2931], ["C", "2i", 0.2466, 0.9929, 0.2706], ["C", "2i", 0.2763, 0.6871, 0.3986], ["C", "2i", 0.3152, 0.5775, 0.383], ["C", "2i", 0.3053, 0.118, 0.3859], ["C", "2i", 0.3829, 0.7818, 0.3171], ["C", "2i", 0.4296, 0.3452, 0.7929], ["C", "2i", 0.4602, 0.5607, 0.2873], ["C", "2i", 0.4666, 0.2349, 0.7785], ["H", "2i", 0.0424, 0.3394, 0.273], ["H", "2i", 0.1781, 0.8039, 0.0309], ["H", "2i", 0.1915, 0.5265, 0.8867], ["H", "2i", 0.1599, 0.7012, 0.4726], ["H", "2i", 0.2328, 0.504, 0.4461], ["H", "2i", 0.3021, 0.5969, 0.0364], ["H", "2i", 0.306, 0.3561, 0.8672], ["H", "2i", 0.3666, 0.163, 0.8402], ["H", "2i", 0.3876, 0.891, 0.4113], ["H", "2i", 0.4895, 0.4747, 0.2758], ["N", "2i", 0.3455, 0.8912, 0.3364], ["N", "2i", 0.3846, 0.1377, 0.4608], ["S", "2i", 0.1223, 0.0058, 0.1449]], "relaxed_in": "r²SCAN+rVV10", "starting_structure": "a measured one from the Crystallography Open Database"}, "values": {"filled_shells": {"C 2p": {"electrons_per_atom": 2.8, "centre_eV": -5.39, "lower_mark_eV": -10.2, "upper_mark_eV": -1.5}, "H 1s": {"electrons_per_atom": 0.7, "centre_eV": -6.57, "lower_mark_eV": -10.5, "upper_mark_eV": -3.8}, "N 2p": {"electrons_per_atom": 3.6, "centre_eV": -5.18, "lower_mark_eV": -10.2, "upper_mark_eV": -1.6}, "S 3p": {"electrons_per_atom": 3.8, "centre_eV": -4.23, "lower_mark_eV": -8.0, "upper_mark_eV": -1.2}}, "shares_within_0.3_eV_of_the_valence_band_top_percent": {"C 2p": 69, "N 2p": 29, "S 3p": 1, "the rest": 1}, "shares_within_0.3_eV_of_the_conduction_band_bottom_percent": {"C 2p": 71, "N 2p": 13, "S 3p": 7, "H 1s": 1, "the rest": 7}, "shares_of_the_highest_filled_state_percent": {"C 2p": 69, "N 2p": 28, "S 3p": 1, "the rest": 1}, "shares_of_the_lowest_empty_state_percent": {"C 2p": 67, "N 2p": 13, "S 3p": 9, "H 1s": 2, "the rest": 9}}, "ground_state": {"method": "r²SCAN+rVV10", "program": "our DFT code", "energy_above_hull_meV_per_atom": 227, "magnetic_order": "none"}, "notes_on_the_results": {"notes": ["What a shell has below the lowest energy that is counted, as in the 2s bands of N, O and F, is left out, so its count can be short. That limit may run through a band here, so the marks and centres of C 2p, H 1s and N 2p may depend on it.", "The remaining notes are on the crystal's structure and ground state.", "Its volume ends 7% smaller than in the measured structure from which it began. The calculation leaves out thermal and zero-point expansion."]}, "run_times": {"this_property": ["Our DFT code, r²SCAN+rVV10 single point with density of states (56 atoms, 63 k-points, 375-point k-mesh for the density of states): 95 s on 16 vCPUs (AMD EPYC)."]}}